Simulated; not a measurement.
{"formula": "Ca6N3Se", "space_group": "P2_1/m", "property": "orbital make-up of the electronic states", "method": {"name": "r²SCAN, with Löwdin's projections of the states", "program": "our DFT code", "known_error": "In our tests on 61 crystals, our DFT code and VASP agreed within 0.05 eV on a centre and 1 point on a share nine times in ten, but another choice of orbitals often changes a share by 10 to 60% of itself, and typically moves a centre by 0.1 eV, or by 0.3 for an early metal's d and 0.7 for a metal's p."}, "notes": ["Our DFT code projects the states on free atoms' orbitals, made orthogonal by Löwdin's method, and our own script averages over energy, so counts and shares are approximate.", "A shell's centre is the mean energy of the middle 80% of its filled states, over all its element's atoms, and its marks are the means around their 10% and 90% points. Its count includes its share of the bonds, so a formally empty shell has one too.", "What a shell has below the lowest energy that is counted, as in the 2s bands of N, O and F, is left out, so its count can be short.", "Energies are from the valence-band top, and states are counted down to −12 eV. A shell may have gaps between its marks, so its centre is a mean and needn't be a level. Weight in a distant band can pull a mark far out, and the centre too.", "The shares of the highest filled and the lowest empty state are means over any states that are degenerate with them. Those within 0.3 eV can differ, since a flatter band nearby can outweigh that state.", "The empty d shell of Ca is projected on for the shares, and not for the counts.", "The d shell of Ca is wide enough to take in part of the neighbours' states, so its weight in the filled states can be too high.", "These states are calculated without spin–orbit coupling, which would split Se 4p.", "The remaining notes are on the crystal's structure and ground state.", "r²SCAN can choose the wrong magnetic order, or give one to a crystal that really has none."], "caution": "Some of these results are doubtful; see the notes after them.", "values": {"filled_shells": {"N 2p": {"electrons_per_atom": 4.9, "centre_eV": -1.9, "lower_mark_eV": -2.7, "upper_mark_eV": -1.4}, "Se 4p": {"electrons_per_atom": 5.4, "centre_eV": -3.41, "lower_mark_eV": -4.2, "upper_mark_eV": -1.9}}, "shares_within_0.3_eV_of_the_valence_band_top_percent": {"Ca 3d": 49, "N 2p": 19, "Se 4p": 2, "the rest": 31}, "shares_within_0.3_eV_of_the_conduction_band_bottom_percent": {"Ca 3d": 36, "N 2p": 11, "Se 4p": 2, "the rest": 52}, "shares_of_the_highest_filled_state_percent": {"Ca 3d": 44, "N 2p": 24, "Se 4p": 1, "the rest": 31}, "shares_of_the_lowest_empty_state_percent": {"Ca 3d": 30, "N 2p": 12, "Se 4p": 1, "the rest": 56}}, "structure": {"cell": {"a": 9.907, "b": 3.671, "c": 11.342, "beta": 102.24}, "sites": [["Ca", "2e", 0.0086, 0.25, 0.1163], ["Ca", "2e", 0.1845, 0.25, 0.7557], ["Ca", "2e", 0.2982, 0.25, 0.3074], ["Ca", "2e", 0.423, 0.25, 0.5862], ["Ca", "2e", 0.6875, 0.25, 0.9753], ["Ca", "2e", 0.9, 0.25, 0.5548], ["N", "2e", 0.1528, 0.25, 0.9555], ["N", "2e", 0.6526, 0.25, 0.555], ["N", "2e", 0.9645, 0.25, 0.3455], ["Se", "2e", 0.5444, 0.25, 0.1925]], "relaxed_in": "r²SCAN", "starting_structure": "a calculated one from the Alexandria database"}, "ground_state": {"method": "r²SCAN", "program": "our DFT code", "energy_above_hull_meV_per_atom": 91, "magnetic_order": "antiferromagnetic"}, "notes_on_the_results": {"notes": ["The rest of the states lies in shells that aren't named, such as most elements' outer s, or in no orbital, as between the atoms. At the conduction-band bottom it is so large that the named shells are a poor description. Most metals' empty p shells aren't projected on, so their neighbours' counts and shares take in part of that weight.", "The remaining notes are on the crystal's structure and ground state.", "Each spin is spread over several atoms or lies between them. The spin density's absolute value adds up to 0.96 μB per formula unit, and the moments within atomic spheres, without their signs, to 0.21. The state that counts as parallel spins has a net moment of 1.00 μB per formula unit."]}, "run_times": {"this_property": ["Our DFT code, r²SCAN single point with density of states, 2 runs (20 atoms, 72 k-points, 450-point k-mesh for the density of states, spin-polarised): 3.3 to 11 min each on 16 vCPUs (Intel Xeon).", "Of these, the runs added for the analysis of the shells (methods run: r²SCAN) used 2.9 vCPU-hours.", "Of these, the runs added for the analysis of the band edges (methods run: r²SCAN) used 53 vCPU-minutes.", "A calculation may also rest on runs that weren't added for it."]}}